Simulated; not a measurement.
{"formula": "Ag2Au8Si", "space_group": "Imm2", "property": "optical response and colour of a metal", "method": {"name": "r²SCAN", "program": "dft", "known_error": "In our tests on 21 metals, its reflectance near 633 nm missed the measured one by 4 percentage points in the median, but by 19 to 28 in copper, TiN and AuAl₂, and in an earlier test by 38 in VN."}, "notes": ["The spectrum is that of independent particles, without local fields or spin–orbit coupling. The free electrons' damping isn't calculated, but taken as 0.1 eV. The transitions between bands are smeared by 0.1 eV, and their lifetimes, which would smooth peaks and dips, are left out.", "A reflectance is a flat surface's at normal incidence, and the colour is that of its mirror reflection in daylight. They and ε are means over polarisations. The film is free-standing and has that mean ε, and the sunlight is AM1.5G. The sphere is far smaller than the wavelength, and a value for a range is a mean over photon energy.", "r²SCAN puts the filled d bands of Au too high, so any transitions from them begin too low, in a true metal by some tenths of an eV.", "The lowest plasmon is taken as the first energy at which ε₁ rises through zero with an ε₂ under 2, or under 5 if that zero is sharp."], "structure": {"cell": {"a": 5.999, "b": 13.581, "c": 4.788}, "sites": [["Ag", "4d", 0, 0.3121, 0], ["Au", "4c", 0.2602, 0, 0.4746], ["Au", "4d", 0, 0.1896, 0.4978], ["Au", "8e", 0.2355, 0.3711, 0.5007], ["Si", "2a", 0, 0, 0.8789]], "relaxed_in": "r²SCAN", "starting_structure": "a calculated one from the Alexandria database"}, "values": {"unscreened_plasma_energy_of_free_electrons_eV": 5.03, "least_unscreened_plasma_energy_over_polarisations_eV": 3.52, "polarisation_of_plasmon_and_onset": "along c", "lowest_plasmon_eV": null, "interband_onset_eV": null, "reflectance_percent": {"450 nm": 54, "550 nm": 70, "633 nm": 77, "650 nm": 78}, "permittivity_at_633_nm": {"ε1": -16, "ε2": 11}, "interband_ε2": {"0.5 eV": 132, "0.75 eV": 90, "1 eV": 59, "1.25 eV": 38, "1.5 eV": 25, "2 eV": 11, "3 eV": 8.1, "5 eV": 4.8}, "plasmonic_quality_−ε1/ε2_at_633_nm": 1.4, "colour_CIELAB": {"L*": 87, "a*": 0, "b*": 13, "C*": 13}, "sunlight_absorbed_by_an_opaque_piece_percent": 26, "daylight_through_a_10_nm_film_percent": 35, "width_of_hyperbolic_range_eV": 0.0, "absorption_of_a_small_sphere_in_water_um2_per_um3": {"400 to 700 nm": 24, "700 to 1350 nm": 2.6}, "mean_interband_ε2_from_800_to_2500_nm": 67}, "ground_state": {"method": "r²SCAN", "program": "dft", "energy_above_hull_meV_per_atom": 37, "magnetic_order": "none"}, "notes_on_the_results": {"notes": ["The free electrons' plasma energy is 5.03 eV (5.0 along a, 3.5 along b and 6.2 along c). The plasmon is given for light polarised along c, where the crystal conducts best. That polarisation's ε₁ first rises through zero at 5.31 eV, but with an ε₂ of 4.5 that is too damped to count as a plasmon. With such a loss a zero counts only if its width is under a fifth of its energy, and this one's width is more than that energy. That polarisation has no plasmon up to 23 eV.", "Up to 8 eV, the mean ε₂ of the transitions between bands has a local peak of 145 at 0.6 eV. For light polarised along c, the ε₂ of the transitions between bands is already over 1 at 0.3 eV, the lowest energy that is looked at, so no onset is given.", "At 633 nm, by axis, ε is −19 + 10i along a, −14 + 13i along b and −15 + 11i along c. Depending on the polarisation, it reflects 82% along a, 72% along b and 77% along c, a contrast of 10 points.", "The absorption of a small sphere of it in water has no strong, clear peak between 0.5 and 5 eV, but rises to 79 μm² per μm³ by 5 eV. The sphere's plasmon needs ε₁ near −3.5 and a small ε₂.", "From 5.31 eV to 5.90 eV, ε₁ is negative for one polarisation and positive for another, and that is the widest of several such stretches. But to count as hyperbolic it has to be larger in size than ε₂ in both, and no such range is 0.05 eV wide. Within that stretch it comes nearest at 5.76 eV, where ε is 0.16 + 4.7i along a, −0.15 + 4.2i along b and 0.12 + 4.3i along c.", "The remaining notes are on the crystal's structure and ground state.", "The crystal's relaxation began in space group Cm with 11 atoms in the primitive cell, and ended within 0.03 Å of the higher symmetry of space group Imm2."]}, "run_times": {"this_property": ["r²SCAN single point with independent-particle optics (11 atoms, 320 k-points, 160-point k-mesh for the optics, 157 bands, k·p interpolation between the k-points): 53 s on 16 vCPUs (AMD EPYC)."]}}